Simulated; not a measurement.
{"formula": "CeB2C2", "space_group": "P4/mbm", "property": "pair of antisites", "of": {"defect": "B and Ce on each other's sites", "ends_as": "another defect, in which an exchanged atom lies far from the site that it was given", "charge": 0}, "method": {"name": "r²SCAN supercell, relaxed in a fixed cell", "program": "dft", "known_error": "It wasn't checked against measurement; in our tests larger cells changed it by up to 0.52 eV, and may change it by more where the two atoms aren't neighbours or leave their sites."}, "notes": ["Two nearby atoms of unlike elements, from among B and Ce, were exchanged in an antiferromagnetic supercell of 80 atoms that repeats every 10.7 Å, and all atoms were relaxed in the fixed cell.", "The remaining notes are on the crystal's structure and ground state.", "r²SCAN leaves the 4f electron of trivalent Ce at the Fermi level, which can make an insulator a metal. A partly filled 4f shell has several states in r²SCAN, and a calculation can end in one that is up to 0.1 eV per atom above the lowest.", "r²SCAN can give a metal moments that are too large, or that the real one lacks, and can choose the wrong order."], "caution": "Some of these results are doubtful; see the notes after them.", "structure": {"cell": {"a": 5.375, "c": 3.84}, "sites": [["Ce", "2a", 0, 0, 0], ["B", "4h", 0.1372, 0.6372, 0.5], ["C", "4h", 0.3385, 0.8385, 0.5]], "relaxed_in": "r²SCAN", "starting_structure": "a measured one from the Crystallography Open Database"}, "values": {"energy_to_exchange_two_nearby_atoms_eV": 9.43}, "ground_state": {"method": "r²SCAN", "program": "dft", "energy_above_hull_meV_per_atom": 0, "magnetic_order": "antiferromagnetic", "kind_of_order_is_decided_in_this_method": false}, "notes_on_the_results": {"notes": ["Those differ slightly, which adds to the error of any difference between the runs, and can by itself fail a check.", "The cheapest pair that stays exchanged is B–Ce (3.99 Å), whose exchange takes 9.43 eV.", "The exchanged Ce ends 1.3 Å and the exchanged B ends 1.7 Å from the site that it was given, so the energy is that of what the swap turns into, and not of a plain pair of antisites. The distances that shorten by 0.4 Å or more, to under 3.6 Å, are 1 Ce–Ce from 4.00 to 3.05 Å, 1 Ce–Ce from 4.00 to 3.50 Å, 1 B–C from 2.78 to 1.47 Å, 2 B–Ce from 3.82 to 2.75 Å, 1 C–Ce from 4.17 to 2.83 Å, 1 B–C from 2.79 to 1.65 Å and 14 more, which may include new bonds. In all, 1 B, 1 Ce and 1 C move by 0.9 to 1.7 Å.", "The exchanged atoms' moments: Ce +0.5 μB, against +0.9 on its own site. Each is counted in a sphere whose size follows the atom's shortest bond, so part of a change can come from that. It has a net moment of 1.69 μB.", "The final run's finer k-points raised the swap's energy by 0.12 eV, which is included. The swap is set against the supercell relaxed without it, which lies 0.04 eV under the undistorted crystal. A learned potential (PET-OMat) gave DFT its first guesses, and found no other low minimum by pushing the atoms around this pair, leaving aside any in which it goes back. Also relaxed: another B–Ce (3.99 Å), 0.05 eV higher; B–Ce (4.00 Å), 0.91 eV higher; another B–Ce (4.00 Å), 0.95 eV higher. Part of that comparison is only on the relaxation's coarser k-points. B–Ce (2.83 Å) and another B–Ce (2.83 Å) don't count, since on relaxing one of the two atoms goes back to its own site. But the exchange of B–Ce (2.83 Å) then leaves another defect, with an atom of B 1.6 Å from the nearest B site. That takes only about 4.3 eV, on the relaxation's k-points and with no further check, so the crystal may disorder more easily than its swap suggests.", "The remaining notes are on the crystal's structure and ground state.", "The magnetic order is undecided, since the lowest states are too close to rank with confidence."]}, "run_times": {"this_property": ["The learned potential PET-OMat, relaxations of a supercell with an antisite pair, 2 runs (80 atoms): 48 s (2 defect positions) and 2.5 min (4 defect positions) on 16 vCPUs (AMD EPYC).", "r²SCAN relaxation in a fixed cell, with its SCF unconverged, 6 runs (80 atoms, 16 k-points, spin-polarised): 9.8 to 12 min each on 16 vCPUs (AMD EPYC), summing to 68 min.", "r²SCAN relaxation in a fixed cell, 6 runs (80 atoms, 16 k-points, spin-polarised): from 1.7 h (10 steps) to 4.1 h (24 steps) on 32 vCPUs (AMD EPYC), summing to 16 h.", "r²SCAN single point, 10 runs (spin-polarised): from 32 s (40 atoms, 32 k-points) to 4.1 min (40 atoms, 360 k-points) on 16 vCPUs (AMD EPYC), summing to 23 min.", "r²SCAN single point, 3 runs (80 atoms, 180 k-points, spin-polarised): 15 to 20 min each on 32 vCPUs (AMD EPYC), summing to 53 min.", "r²SCAN relaxation in a fixed cell, 4 runs (80 atoms, 16 k-points, spin-polarised): from 3.1 min to 13 min (both of those: 6 steps) on 16 vCPUs, summing to 23 min.", "Together these used 559 vCPU-hours.", "Its runs, timed or not, include those on the perfect crystal."]}}